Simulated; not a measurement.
{"formula": "Zr2BS", "space_group": "R-3m", "property": "electric field gradients and quadrupole couplings", "method": {"name": "r²SCAN", "program": "dft", "known_error": "In our tests on 74 crystals, 83 quadrupole couplings of various elements lay typically 10% from the measured ones, and within 25% four times in five, though small ones can be far off."}, "notes": ["The gradients are for atoms at rest. Vzz is the tensor's principal value of largest size. A coupling is the size of eQVzz/h, for the isotope's tabulated quadrupole moment Q (Stone, IAEA, INDC(NDS)-0833, 2021)."], "caution": "Some of these results are doubtful; see the notes after them.", "structure": {"cell": {"a": 3.538, "c": 18.249}, "sites": [["Zr", "6c", 0, 0, 0.2627], ["B", "3a", 0, 0, 0], ["S", "3b", 0, 0, 0.5]], "relaxed_in": "r²SCAN", "starting_structure": "a calculated one from the Alexandria database"}, "values": {"sites": {"Zr": {"Vzz_1e21_V_per_m2": 1.0, "asymmetry": 0.0, "isotope": "91Zr", "quadrupole_coupling_size_MHz": 4.25, "highest_NQR_line_MHz": 1.28}, "B": {"Vzz_1e21_V_per_m2": 0.07, "asymmetry": 0.0, "Vzz_axis": "along c", "isotope": "11B", "quadrupole_coupling_size_MHz": 0.068, "highest_NQR_line_MHz": 0.034}, "S": {"Vzz_1e21_V_per_m2": 0.44, "asymmetry": 0.0, "isotope": "33S", "quadrupole_coupling_size_MHz": 0.741, "highest_NQR_line_MHz": 0.371}}}, "ground_state": {"method": "r²SCAN", "program": "dft", "energy_above_hull_meV_per_atom": 23, "magnetic_order": "none"}, "notes_on_the_results": {"notes": ["By Löwdin's projections, B's p orbital along the axis of Vzz holds 0.96 electrons, and the two across it 0.93 each on average. These counts move charge from anions to cations, so they compare only between sites with like neighbours, and to about 0.03 electron. In our tests an imbalance of under 0.2 electron followed the gradient poorly.", "At Zr and S, a coarser mesh of k-points may change the gradient by up to a quarter, or by 0.04 × 10²¹ V/m² where it is small.", "The remaining notes are on the crystal's structure and ground state.", "The crystal lies 23 meV per atom above another structure of this formula, one from OQMD in space group P6_3/mmc."]}, "run_times": {"this_property": ["r²SCAN single point with electric field gradients, 2 runs (4 atoms): 6 s (6,912 k-points) and 11 s (16,384 k-points) on 16 vCPUs (AMD EPYC).", "r²SCAN single point (4 atoms, 4,000 k-points): 10 s on 4 vCPUs (AMD EPYC).", "Together these used 5.2 vCPU-minutes."]}}